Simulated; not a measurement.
{"formula": "Ca2AlTaO6", "space_group": "P2_1/c", "property": "surface energy and band edges", "of": {"face": "(0 0 1)", "terminations": ["2 O, with AlTa at 0.29 Å beneath it as cut", "Ca2O2, with 2 O at 1.62 Å beneath it as cut"]}, "method": {"name": "r²SCAN on a slab, with HSE06 for the band edges that are marked so", "program": "dft", "known_error": "In our tests on ten faces, ionisation energies were on average 0.4 eV off in HSE06 and 0.8 in r²SCAN, and up to 1.1 and 1.7 too low (MgO), and seven faces' affinities 0.3 and 0.4 eV off on average, and up to 0.9 and 1.2; the surface energy is untested."}, "notes": ["The band edges are the crystal's own, and leave out the face's states in the gap, which either side may hold.", "The cut breaks 20.6 Ca–O (2.38 to 2.68 Å), 3.4 Al–O (1.91 Å) and 3.4 Ta–O (1.98 Å) bonds per nm², for the two new faces together.", "The slab's two sides differ, so its energy and stress are their means, and any pair of numbers is in the order of the terminations.", "The slab is bare and stoichiometric. A learned potential (PET-OMat) chose its cut and starting positions, from which r²SCAN relaxed it, with its middle held. A reconstruction may have been missed.", "The values leave out spin–orbit coupling.", "The remaining notes are on the crystal's structure and ground state.", "In a wide-gap oxide of Ti, V, Nb, Ta, Mo or W, the gap in r²SCAN is typically 0 to 15% below the measured edge of absorption, by our tests."], "structure": {"cell": {"a": 5.361, "b": 5.423, "c": 9.299, "beta": 125.07}, "sites": [["Ca", "4e", 0.2415, 0.0359, 0.749], ["Al", "2a", 0, 0, 0], ["Ta", "2d", 0.5, 0, 0.5], ["O", "4e", 0.1705, 0.2173, 0.4627], ["O", "4e", 0.2449, 0.709, 0.4621], ["O", "4e", 0.3172, 0.0163, 0.2452]], "relaxed_in": "r²SCAN", "starting_structure": "a calculated one from the Open Quantum Materials Database", "slab": {"atoms": 60, "thickness_A": 22.8, "surface_cell": {"a": 5.36, "b": 5.42, "gamma": 90.0}}}, "values": {"mean_surface_energy_J_per_m2": 1.47, "ionisation_energy_eV": [6.68, 4.87], "electron_affinity_eV": [1.92, 0.1], "ionisation_energy_hse06_eV": [7.38, 5.55], "electron_affinity_hse06_eV": [1.51, -0.33], "filled_surface_states_above_valence_top_eV": 1.11, "mean_tensile_surface_stress_averaged_over_directions_N_per_m": 1.9, "outer_atoms_move_out_from_slab_middle_A": [{"O": -0.04}, {"O": 0.01, "Ca": -0.16}]}, "ground_state": {"method": "r²SCAN", "program": "dft", "energy_above_hull_meV_per_atom": 0, "magnetic_order": "none"}, "notes_on_the_results": {"notes": ["The slab's lowest empty level lies 0.6 eV below the crystal's conduction band. It isn't counted as a state of the face, since it is bound by under 0.7 eV, if at all, and so probably spreads into the vacuum."]}, "run_times": {"this_property": ["The learned potential PET-OMat, first guess at the structure, which DFT may not use (20 atoms): 10 s on 4 vCPUs (AMD EPYC).", "The learned potential PET-OMat, screening and relaxations of candidate slabs, 3 runs (at most 128 atoms): from 2.5 min (1 face) to 10 min (14 faces) on 16 vCPUs, summing to 16 min.", "r²SCAN single point, 12 runs (cell with vacuum): from 15 s (40 atoms, 9 k-points) to 31 s (60 atoms, 12 k-points) on 16 vCPUs (AMD EPYC), summing to 4.7 min.", "r²SCAN single point, 7 runs: from 12 s (20 atoms, 60 k-points) to 31 s (40 atoms, 6 k-points, cell with vacuum) on 4 vCPUs (AMD EPYC), summing to 2.7 min.", "r²SCAN relaxation in a fixed cell, 10 runs (9 k-points, cell with vacuum): from 19 s (40 atoms, 5 steps) to 43 s (60 atoms, 7 steps) on 16 vCPUs (AMD EPYC), summing to 4.7 min.", "r²SCAN single point with band energies, 5 runs (60 atoms, cell with vacuum): from 58 s (12 k-points, bands at 22 k-points) to 90 s (16 k-points, bands at 38 k-points) on 16 vCPUs (AMD EPYC), summing to 6.0 min.", "r²SCAN single point with band energies, 2 runs (20 atoms, bands at 1 k-point): 9 s (24 k-points) and 9 s (36 k-points) on 4 vCPUs (AMD EPYC).", "HSE06 single point with band energies (20 atoms, 24 k-points, bands at 3 k-points): 17 s on 16 vCPUs (AMD EPYC).", "HSE06 single point, 5 runs (40 atoms, cell with vacuum): from 52 s to 61 s (both of those: 6 k-points) on 16 vCPUs (AMD EPYC), summing to 4.5 min.", "Together these used 9.9 vCPU-hours.", "These runs were for 5 cuts of its faces together."]}}